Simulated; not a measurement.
{"formula": "YFeO3", "space_group": "Pnma", "property": "a first look at the phonon spectrum and its stability", "method": {"name": "harmonic phonons in a learned potential, starting from the crystal as relaxed in r²SCAN+U (U = 2.5 eV on Fe)", "program": "the learned potential PET-OMat", "settings": {"potential": "PET-OMat"}, "run_in": "PET-OMat", "by_quantity": ["standard entropy: PET-OMat, harmonic, on a structure that the potential relaxed and DFT didn't, at 298 K", "heat capacity: PET-OMat, harmonic, at constant volume, on a structure that the potential relaxed and DFT didn't, at 298 K", "highest phonon at Γ without LO–TO splitting: PET-OMat, harmonic, on a structure that the potential relaxed and DFT didn't"], "in_general": "The potential, and not DFT, relaxes the crystal. Force constants come from moving each atom in a supercell. A potential has no electric fields or spins, so the LO–TO splitting is missing. In PET-MAD, 14 of 217 non-magnetic crystals known at room temperature have imaginary modes, and nine in ten of the stable ones' entropies lie within 8% of measured ones (CRC Handbook; Robie and Hemingway, 1995). The potential gives the forces, and no DFT is run. Our own scripts relax the crystal, and find the force constants and frequencies at the calculated wavevectors. phonopy interpolates, and the scripts sum over its modes."}, "notes": ["Dispersion: every mode's frequency in cm⁻¹ along three lines from Γ, in the reciprocal axes of the conventional cell, up to the wave that doubles the primitive cell. A point with * is interpolated."], "values": {"has_no_imaginary_phonon_by_a_learned_potential": true, "lowest_optical_phonon_at_Γ_(negative_if_imaginary)_by_a_learned_potential_in_cm⁻¹": 92, "highest_phonon_at_Γ_without_the_LO_shift_by_a_learned_potential_in_cm⁻¹": 617, "lowest_phonon_among_the_waves_that_double_the_cell_(negative_if_imaginary)_by_a_learned_potential_in_cm⁻¹": 75, "most_imaginary_phonon_(negative_or_0_if_there_is_none)_by_a_learned_potential_in_cm⁻¹": 0, "top_of_the_phonon_spectrum_by_a_learned_potential_in_cm⁻¹": 643, "mean_phonon_frequency_by_a_learned_potential_in_cm⁻¹": 320, "ratio_of_the_lowest_phonon_gap's_upper_edge_to_its_lower_(1_if_there_is_no_gap)_by_a_learned_potential": 1, "zero-point_energy_by_a_learned_potential_in_meV_per_atom": 59.4, "vibrational_entropy_at_298_K_by_a_learned_potential_in_J/(K·mol_of_atoms)": 20.1, "harmonic_heat_capacity_at_298_K_by_a_learned_potential_in_J/(K·mol_of_atoms)": 20.1}, "structure": {"cell": {"a": 5.601, "b": 7.629, "c": 5.285}, "sites": [["Y", "4c", 0.0687, 0.25, 0.4811], ["Fe", "4a", 0, 0, 0], ["O", "4c", 0.459, 0.25, 0.6127], ["O", "8d", 0.1958, 0.558, 0.6929]], "relaxed_in": "r²SCAN+U (U = 2.5 eV on Fe)", "starting_structure": "a measured one from the Crystallography Open Database"}, "notes_on_the_results": {"notes": ["Harmonic phonons in the learned potential PET-OMat, which learned PBE, from moving each atom in a supercell at least 10 Å across. The potential itself relaxed the crystal, to 11.61 Å³ per atom, and every value here is for that structure, which DFT didn't relax. The potential has no electric fields, so a polar insulator's LO–TO splitting is missing, and the top of its spectrum may be too low. PET-OMat learned the oxides and fluorides of Fe with a Hubbard U. PET-OMat takes no spins as input, and learned mostly from parallel ones.", "Stability: no mode is imaginary at the wavevectors that were calculated, and the interpolation finds none between them, though it can miss a weak instability to a uniform strain.", "At Γ the optical modes are at 92, 125, 138, 139, 141, 142, 147, 155, 162, 163, 164, 186, 196, 205, 206, 225, 230, 244, 248, 251, 264, 279, 298, 301, 302, 306, 306, 309, 322, 338, 339, 341, 343, 343, 353, 356, 392, 393, 399, 399, 412, 421, 442, 445, 463, 470, 472, 491, 498, 500, 500, 516, 522, 533, 583, 596 and 617 cm⁻¹. The whole spectrum's top is 643 cm⁻¹.", "On the zone's boundary, where a wave doubles the cell, the lowest mode at each point is 75 cm⁻¹ at q = (0, 1/2, 0), 81 cm⁻¹ at q = (1/2, 0, 1/2), 86 cm⁻¹ at q = (1/2, 1/2, 0), 92 cm⁻¹ at q = (0, 0, 1/2), 93 cm⁻¹ at q = (1/2, 0, 0), 99 cm⁻¹ at q = (0, 1/2, 1/2) and 102 cm⁻¹ at q = (1/2, 1/2, 1/2). The softest has 52% of its kinetic energy on Y, 26% on Fe and 22% on O, and moves the atoms mostly along c. Here q is in the reciprocal axes of the conventional cell.", "The spectrum has no gap wider than 6 cm⁻¹.", "The mean frequency is 320 cm⁻¹. By element it is 170 for Y, 248 for Fe and 393 for O. At 298 K the root-mean-square displacement along one axis, averaged over all directions, is 0.073 Å for Y, 0.065 Å for Fe and 0.080 Å for O.", "The zero-point energy is 59.4 meV per atom, and the vibrational free energy, with it, is 32 meV per atom at 298 K, −57 at 600 K and −232 at 1000 K. At 298 K the entropy is 20.1 and the heat capacity at constant volume 20.1 J/(K·mol of atoms), which is 81% of 3R. These leave out anharmonicity, thermal expansion and any part of the electrons or spins.", "Along (ζ, 0, 0), ζ = 0: 0 (×3), 92, 125, 138, 139, 141, 142, 147, 155, 162, 163, 164, 186, 196, 205, 206, 225, 230, 244, 248, 251, 264, 279, 298, 301, 302, 306, 306, 309, 322, 338, 339, 341, 343, 343, 353, 356, 392, 393, 399, 399, 412, 421, 442, 445, 463, 470, 472, 491, 498, 500, 500, 516, 522, 533, 583, 596, 617; ζ = 1/4*: 52, 60, 85, 96, 117, 127, 131, 137, 144, 150, 154, 160, 167, 174, 187, 202, 202, 207, 229, 235, 248, 249, 262, 264, 266, 279, 292, 301, 303, 321, 322, 323, 340, 340, 341, 350, 350, 357, 367, 394, 401, 403, 413, 424, 430, 451, 453, 456, 458, 472, 490, 492, 505, 511, 518, 524, 539, 588, 617, 636; ζ = 1/2: 93 (×2), 96 (×2), 119 (×2), 133 (×2), 151 (×2), 151 (×2), 166 (×2), 217 (×2), 219 (×2), 231 (×2), 235 (×2), 250 (×2), 275 (×2), 290 (×2), 316 (×4), 337 (×2), 345 (×2), 359 (×2), 387 (×2), 411 (×2), 432 (×2), 433 (×2), 442 (×2), 487 (×2), 488 (×2), 512 (×2), 528 (×2), 606 (×2), 617 (×2).", "Along (0, ζ, 0), ζ = 0: as above; ζ = 1/4*: 40, 46, 70, 95, 116, 123, 131, 136, 143, 151, 159, 165, 173, 180, 190, 193, 202, 207, 229, 231, 242, 242, 256, 268, 280, 295, 300, 306, 307, 310, 318, 318, 332, 335, 337, 349, 355, 362, 390, 392, 396, 398, 402, 410, 425, 440, 448, 455, 467, 478, 496, 499, 502, 505, 513, 521, 529, 596, 601, 616; ζ = 1/2: 75 (×2), 88 (×2), 107 (×2), 135 (×2), 148 (×2), 164 (×2), 172 (×2), 188 (×2), 220 (×2), 226 (×2), 245 (×2), 248 (×2), 291 (×2), 306 (×2), 309 (×2), 322 (×2), 328 (×2), 338 (×2), 374 (×2), 379 (×2), 397 (×2), 422 (×2), 434 (×2), 459 (×2), 487 (×2), 495 (×2), 504 (×2), 521 (×2), 563 (×2), 611 (×2).", "Along (0, 0, ζ), ζ = 0: as above; ζ = 1/4*: 50, 55, 101, 111, 121, 127, 128, 129, 131, 132, 147, 154, 171, 177, 191, 195, 208, 214, 222, 237, 240, 249, 269, 277, 280, 287, 292, 292, 295, 315, 316, 326, 328, 344, 347, 349, 351, 365, 367, 389, 394, 404, 405, 409, 426, 440, 448, 449, 455, 461, 487, 491, 491, 523, 526, 545, 555, 595, 619, 629; ζ = 1/2: 92 (×2), 98 (×2), 109 (×2), 114 (×2), 140 (×2), 162 (×2), 181 (×2), 203 (×2), 220 (×2), 232 (×2), 232 (×2), 264 (×2), 273 (×2), 291 (×2), 302 (×2), 325 (×2), 344 (×2), 354 (×2), 362 (×2), 384 (×2), 394 (×2), 417 (×2), 423 (×2), 430 (×2), 467 (×2), 489 (×2), 522 (×2), 544 (×2), 613 (×2), 619 (×2)."]}, "run_times": {"this_calculation": ["The learned potential PET-OMat, relaxation, and finite-displacement phonons in a supercell (160 atoms, 120 displacements): 43 s on 4 vCPUs (Intel Xeon).", "phonopy, phonon spectrum and thermal properties from given force constants (20 atoms): 2 s on 4 vCPUs (Intel Xeon).", "phonopy, phonon dispersion from given force constants (20 atoms): 2 s on 4 vCPUs (Intel Xeon).", "Together these used 3.1 vCPU-minutes."]}}